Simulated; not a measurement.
{"formula": "MnAl2", "space_group": "C2/c", "property": "plasma frequency and Fermi velocity", "method": {"name": "r²SCAN", "program": "The DFT code and BoltzTraP2 26.3.1", "known_error": "In our tests on 28 metals, its plasma frequencies missed the measured ones by 13% in the median and were mostly too high, most of all in the magnets Fe and FeSn, at 1.7 and 2.6 times the measured."}, "notes": ["BoltzTraP2 interpolated the bands from 7240 irreducible k-points. The sums over the Fermi surface are at 300 K, without spin–orbit coupling. The plasma frequency is Drude's, unscreened. All electrons are taken to have one mean free path λ, which isn't calculated. Correlations that make electrons heavier are left out.", "These are the figures of the magnetic order that is given, and can change much with that order.", "The remaining notes are on the crystal's structure and ground state.", "r²SCAN can give a metal moments that are too large, or that the real one lacks, and can choose the wrong order."], "values": {"plasma_frequency_eV": 2.97, "rms_fermi_velocity_1e5_m_per_s": 3.82, "resistivity_times_mean_free_path_1e-16_ohm_m2": 23.0, "lowest_plasma_frequency_eV": 2.28, "highest_plasma_frequency_eV": 3.62, "resistivity_times_mean_free_path_along_best_axis_1e-16_ohm_m2": 16.5, "resistivity_times_mean_free_path_along_worst_axis_1e-16_ohm_m2": 34.0}, "structure": {"cell": {"a": 4.767, "b": 8.077, "c": 4.787, "beta": 113.13}, "sites": [["Mn", "4e", 0, 0.0962, 0.25], ["Al", "4e", 0, 0.4272, 0.25], ["Al", "4e", 0, 0.7656, 0.25]], "relaxed_in": "r²SCAN", "starting_structure": "a calculated one from the Alexandria database"}, "ground_state": {"method": "r²SCAN", "program": "dft", "energy_above_hull_meV_per_atom": 32, "magnetic_order": "antiferromagnetic"}, "notes_on_the_results": {"notes": ["The plasma frequency is 3.62 eV at 7° from [101], 2.87 at 7° from [10−1] and 2.28 along b, with a root mean square of 2.97. On their own k-mesh, these sums have 0.33 states per eV and atom at the Fermi level.", "The resistivity times λ is 16.5 × 10⁻¹⁶ Ω m² at 2° from [101], 24.7 at 2° from [10−1] and 34.0 along b, with a harmonic mean of 23.0.", "The remaining notes are on the crystal's structure and ground state.", "The crystal's relaxation began in space group Fddd with 6 atoms in the primitive cell, and didn't keep that symmetry."]}, "run_times": {"this_property": ["r²SCAN single point with band energies, 21 runs (12 atoms, 540 k-points, spin-polarised): from 21 s to 57 s (both of those: bands at 320 k-points) on 16 vCPUs, summing to 11 min.", "BoltzTraP2, band interpolation and Boltzmann transport, 4 runs (12 atoms, 10 bands): from 4 s (138 irreducible k-points) to 41 s (2,653 irreducible k-points) on 4 vCPUs (AMD EPYC), summing to 62 s.", "BoltzTraP2, band interpolation and Boltzmann transport (12 atoms, 10 bands, 7,240 irreducible k-points): 2.5 min on 32 vCPUs (Intel Xeon).", "Together these used 4.5 vCPU-hours."]}}